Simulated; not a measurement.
{"formula": "Pt2AgSn4", "space_group": "R-3m", "property": "relaxed structure and formation energy", "method": {"name": "r²SCAN", "program": "our DFT code", "known_error": "On alloys and other crystals with few anions or none in our tests, it missed measured formation enthalpies by 0.05 eV per atom and volumes by 1.5% on average. Its competing phases and elements may have used any of our builds. Put on one zero, their energies agreed within 0.13 meV per atom in nine of ten, but about one magnetic run in fifty ended in another state."}, "notes": ["A learned potential took the relaxation's first steps, and DFT finished it. No distortion of lower symmetry was looked for, except any that an order of spins or orbitals brings, so the crystal may be unstable against one.", "The values with spin–orbit coupling rest on a further run, with no atom moved. All the others leave it out. In our tests on six compounds, our DFT code and VASP differed by 0.01 eV per atom on average in the coupling's effect on the formation energy.", "The hull is built from a list of measured and predicted phases of these elements, in the same method. Most of those were relaxed by a learned potential and then loosely by DFT, which in a few left the potential's cell as it was.", "In our tests the cohesive energies of 22 transition metals missed by 0.4 eV per atom on average, and a compound carries its elements' errors in proportion.", "The states at the Fermi level are averaged over about 0.1 eV.", "A label such as Sn1 counts that element's sites, in the structure's order.", "The formation energy is relative to fcc Pt, fcc Ag and grey Sn.", "Our list of phases has no other structure of this formula, so none was compared.", "r²SCAN puts grey tin, the reference for Sn, about 0.1 eV per atom too far below white tin, the metal (against the real difference in Mehl et al., arXiv:2010.07168). So a metal's formation energy can be about 0.1 eV too high for each Sn atom, as our fit to measured intermetallics also finds, with a wide scatter. That changes its energy above the hull only where elemental Sn is a competing phase."], "values": {"formation_energy_eV_per_atom": -0.36, "energy_above_hull_meV_per_atom": 16, "cohesive_energy_eV_per_atom": 4.26, "band_gap_eV": 0.0, "states_at_fermi_level_per_eV_per_atom": 0.34, "unenhanced_sommerfeld_coefficient_mJ_per_K2_per_mol_of_atoms": 0.81, "density_g_per_cm3": 10.39, "volume_Å3_per_atom": 22.2, "magnetic_order": "none", "formation_energy_with_spin_orbit_eV_per_atom": -0.346, "band_gap_with_spin_orbit_eV": 0.0, "states_at_fermi_level_with_spin_orbit_per_eV_per_atom": 0.33, "dimensions_of_bonding": 3, "is_polar": false, "nearest_neighbours_Å": {"Pt–Sn": 2.7, "Pt–Ag": 2.77}, "neighbours": {"Pt": "7 Sn (3 at 2.70, 1 at 2.79 and 3 at 2.83 Å) and 1 Ag at 2.77 Å", "Ag": "2 Pt at 2.77 Å and 6 Sn at 2.97 Å", "Sn1": "4 Pt (3 at 2.70 and 1 at 2.79 Å) and 6 Sn (3 at 3.17 and 3 at 3.32 Å)", "Sn2": "3 Pt at 2.83 Å, 3 Ag at 2.97 Å and 3 Sn at 3.32 Å"}, "lowest_mixture_of_other_formulas": [{"formula": "PtSn2", "space_group": "Fm-3m", "share_of_atoms": 0.857, "formation_energy_eV_per_atom": -0.438, "structure_is_from": "the Materials Project"}, {"formula": "Ag", "share_of_atoms": 0.143}], "energy_above_that_mixture_meV_per_atom": 16}, "structure": {"cell": {"a": 4.411, "c": 27.673}, "sites": [["Pt", "6c", 0, 0, 0.1], ["Ag", "3a", 0, 0, 0], ["Sn", "6c", 0, 0, 0.2009], ["Sn", "6c", 0, 0, 0.3886]], "relaxed_in": "r²SCAN", "before_relaxation": {"source": "a calculated one from the Alexandria database", "space_group": "R-3m", "cell": {"a": 4.452, "c": 27.932}, "sites": [["Pt", "6c", 0, 0, 0.1001], ["Ag", "3a", 0, 0, 0], ["Sn", "6c", 0, 0, 0.2012], ["Sn", "6c", 0, 0, 0.3883]]}}, "notes_on_the_results": {"notes": ["The relaxed crystal is itself among the listed phases, one from Alexandria.", "No lower state came from starting with parallel spins."]}, "run_times": {"relaxation_and_ground_state": ["The learned potential PET-MAD, first guess at the structure, which DFT may not use (7 atoms): 10 s on 4 vCPUs (Intel Xeon).", "Our DFT code, r²SCAN single point, 5 runs (7 atoms): from 7 s (256 k-points, light settings) to 15 s (256 k-points, spin-polarised, light settings) on 4 vCPUs, summing to 58 s.", "Our DFT code, r²SCAN relaxation (7 atoms, 338 k-points, 5 steps): 8 s on 16 vCPUs (AMD EPYC).", "Our DFT code, r²SCAN single point with band energies (7 atoms, 392 k-points, bands at 156 k-points): 19 s on 4 vCPUs (Intel Xeon).", "Our DFT code, r²SCAN single point with density of states (7 atoms, 196 k-points, 1,568-point k-mesh for the density of states): 14 s on 4 vCPUs (Intel Xeon).", "Our DFT code, r²SCAN+SOC single point with density of states (7 atoms, 196 k-points, 1,568-point k-mesh for the density of states): 18 s on 16 vCPUs (AMD EPYC).", "Together these used 14 vCPU-minutes."]}}